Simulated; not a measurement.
{"series": "OH replaced by X (3.1 per nm², or 1/2 for each (1×1) cell of the unreconstructed face), on Ge(100)-(2×1), with one OH and one H on each dimer, and every OH on the same side of the row", "what_changes": "the halogen X", "about": "These values are gathered from the members' own records, and the series may have further members that aren't given here. A pair of members is compared in the methods that have both. The methods disagree on it if two put it in opposite orders, each by more than any stated margin, and it's otherwise too close to tell if one is within that margin. Signs are counted likewise. A percentage is null where the mean size is within the margin. Agreement between methods doesn't show that they're right.", "quantities": [{"quantity": "the mean energy of OH(surface) + HX(g) → X(surface) + H₂O(g), in eV", "methods_and_checks": ["r²SCAN+rVV10, on the lowest structures that a search on learned potentials and DFT's relaxations found. A mean or a change counts from the starting surface. RPBE, rev-vdW-DF2 and HSE06 are single points on the r²SCAN+rVV10 structures and lattice, and of those only rev-vdW-DF2 has dispersion. The cell keeps the untreated lattice, so a modified layer can be strained. Energies have no zero-point, thermal or spin–orbit terms, and none is a barrier. Against measurements, r²SCAN+rVV10 overbound atoms on metals by a mean 12% of their bonds (28% for halogens), where RPBE erred by 5%, and its shifts of levels were off by 38%. Both missed our marks. No binding energy was checked on a semiconductor."], "members": [{"member": "F", "note": "The added atoms lie on the surface, and break none of its back bonds.", "r²SCAN+rVV10": -0.29, "RPBE": -0.33, "rev-vdW-DF2": -0.27, "HSE06": -0.3}, {"member": "Cl", "note": "The added atoms lie on the surface, and break none of its back bonds.", "r²SCAN+rVV10": -0.61, "RPBE": -0.57, "rev-vdW-DF2": -0.6, "HSE06": -0.62}], "agreement": {"margin": 0.03, "all methods": {"on_each_member's_sign": {"agree": 2, "disagree": 0}, "on_each_pair's_order": {"agree": 1, "disagree": 0}}, "RPBE against r²SCAN+rVV10": {"on_each_member's_sign": {"agree": 2, "disagree": 0}, "on_each_pair's_order": {"agree": 1, "disagree": 0}, "mean_difference": 0.0, "mean_absolute_difference_as_percent_of_the_mean_size": 8.9, "mean_absolute_difference_in_changes_between_members_as_percent_of_their_mean_size": 25.0}, "rev-vdW-DF2 against r²SCAN+rVV10": {"on_each_member's_sign": {"agree": 2, "disagree": 0}, "on_each_pair's_order": {"agree": 1, "disagree": 0}, "mean_difference": 0.015, "mean_absolute_difference_as_percent_of_the_mean_size": 3.3, "mean_absolute_difference_in_changes_between_members_as_percent_of_their_mean_size": 3.1}, "HSE06 against r²SCAN+rVV10": {"on_each_member's_sign": {"agree": 2, "disagree": 0}, "on_each_pair's_order": {"agree": 1, "disagree": 0}, "mean_difference": -0.01, "mean_absolute_difference_as_percent_of_the_mean_size": 2.2, "mean_absolute_difference_in_changes_between_members_as_percent_of_their_mean_size": 0.0}}}, {"quantity": "the rise of the vacuum level over the slab's inside, in eV", "methods_and_checks": ["r²SCAN+rVV10, on the lowest structures that a search on learned potentials and DFT's relaxations found. A mean or a change counts from the starting surface. RPBE, rev-vdW-DF2 and HSE06 are single points on the r²SCAN+rVV10 structures and lattice, and of those only rev-vdW-DF2 has dispersion. The cell keeps the untreated lattice, so a modified layer can be strained. Energies have no zero-point, thermal or spin–orbit terms, and none is a barrier. Against measurements, r²SCAN+rVV10 overbound atoms on metals by a mean 12% of their bonds (28% for halogens), where RPBE erred by 5%, and its shifts of levels were off by 38%. Both missed our marks. No binding energy was checked on a semiconductor."], "members": [{"member": "F", "r²SCAN+rVV10": 1.02, "RPBE": 0.98, "rev-vdW-DF2": 0.98, "HSE06": 1.03}, {"member": "Cl", "r²SCAN+rVV10": 0.88, "RPBE": 0.86, "rev-vdW-DF2": 0.84, "HSE06": 0.87}], "agreement": {"margin": 0.03, "all methods": {"on_each_member's_sign": {"agree": 2, "disagree": 0}, "on_each_pair's_order": {"agree": 1, "disagree": 0}}, "RPBE against r²SCAN+rVV10": {"on_each_member's_sign": {"agree": 2, "disagree": 0}, "on_each_pair's_order": {"agree": 1, "disagree": 0}, "mean_difference": -0.03, "mean_absolute_difference_as_percent_of_the_mean_size": 3.2, "mean_absolute_difference_in_changes_between_members_as_percent_of_their_mean_size": 14.3}, "rev-vdW-DF2 against r²SCAN+rVV10": {"on_each_member's_sign": {"agree": 2, "disagree": 0}, "on_each_pair's_order": {"agree": 1, "disagree": 0}, "mean_difference": -0.04, "mean_absolute_difference_as_percent_of_the_mean_size": 4.2, "mean_absolute_difference_in_changes_between_members_as_percent_of_their_mean_size": 0.0}, "HSE06 against r²SCAN+rVV10": {"on_each_member's_sign": {"agree": 2, "disagree": 0}, "on_each_pair's_order": {"agree": 1, "disagree": 0}, "mean_difference": 0.0, "mean_absolute_difference_as_percent_of_the_mean_size": 1.1, "mean_absolute_difference_in_changes_between_members_as_percent_of_their_mean_size": 14.3}}}, {"quantity": "the energy to take off GeX(g), in eV", "methods_and_checks": ["r²SCAN+rVV10. Each value is one local removal from the lowest structure that a search found, with ligands from within 5 Å. What stays behind was only relaxed, so a value is an upper bound, and can jump by several eV between members with the atom that was within reach and how well its hole heals. All the methods share those structures, so their agreement doesn't make such a jump a trend in etching. None has been checked against a measurement. RPBE, rev-vdW-DF2 and HSE06 are single points on the r²SCAN+rVV10 structures and lattice, and of those only rev-vdW-DF2 has dispersion. The cell keeps the untreated lattice, so a modified layer can be strained. Energies have no zero-point, thermal or spin–orbit terms, and none is a barrier."], "members": [{"member": "F", "note": "Bonds cut: 3 Ge–Ge. It had 1 of its 1 ligand already. For this product no atom was tried with its neighbours' ligands, which could cost less.", "r²SCAN+rVV10": 4.97, "RPBE": 3.63, "rev-vdW-DF2": 4.19, "HSE06": 4.78}, {"member": "Cl", "note": "Bonds cut: 3 Ge–Ge. It had 1 of its 1 ligand already. For this product no atom was tried with its neighbours' ligands, which could cost less.", "r²SCAN+rVV10": 5.08, "RPBE": 3.67, "rev-vdW-DF2": 4.34, "HSE06": 4.83}], "agreement": {"margin": 0.03, "all methods": {"on_each_member's_sign": {"agree": 2, "disagree": 0}, "on_each_pair's_order": {"agree": 1, "disagree": 0}}, "RPBE against r²SCAN+rVV10": {"on_each_member's_sign": {"agree": 2, "disagree": 0}, "on_each_pair's_order": {"agree": 1, "disagree": 0}, "mean_difference": -1.38, "mean_absolute_difference_as_percent_of_the_mean_size": 27.4, "mean_absolute_difference_in_changes_between_members_as_percent_of_their_mean_size": 63.6}, "rev-vdW-DF2 against r²SCAN+rVV10": {"on_each_member's_sign": {"agree": 2, "disagree": 0}, "on_each_pair's_order": {"agree": 1, "disagree": 0}, "mean_difference": -0.76, "mean_absolute_difference_as_percent_of_the_mean_size": 15.1, "mean_absolute_difference_in_changes_between_members_as_percent_of_their_mean_size": 36.4}, "HSE06 against r²SCAN+rVV10": {"on_each_member's_sign": {"agree": 2, "disagree": 0}, "on_each_pair's_order": {"agree": 1, "disagree": 0}, "mean_difference": -0.22, "mean_absolute_difference_as_percent_of_the_mean_size": 4.4, "mean_absolute_difference_in_changes_between_members_as_percent_of_their_mean_size": 54.5}}}, {"quantity": "the energy to take off GeX₂(g), in eV", "methods_and_checks": ["r²SCAN+rVV10. Each value is one local removal from the lowest structure that a search found, with ligands from within 5 Å. What stays behind was only relaxed, so a value is an upper bound, and can jump by several eV between members with the atom that was within reach and how well its hole heals. All the methods share those structures, so their agreement doesn't make such a jump a trend in etching. None has been checked against a measurement. RPBE, rev-vdW-DF2 and HSE06 are single points on the r²SCAN+rVV10 structures and lattice, and of those only rev-vdW-DF2 has dispersion. The cell keeps the untreated lattice, so a modified layer can be strained. Energies have no zero-point, thermal or spin–orbit terms, and none is a barrier."], "members": [{"member": "F", "note": "Bonds cut: 3 Ge–Ge, 1 Ge–H and 2 Ge–F. It had none of its 2 ligands, and took 2 from other atoms. Its own record lists a doubt.", "r²SCAN+rVV10": 3.85, "RPBE": 2.58, "rev-vdW-DF2": 3.01, "HSE06": 3.61}, {"member": "Cl", "note": "Bonds cut: 3 Ge–Ge, 1 Ge–H and 2 Ge–Cl. It had none of its 2 ligands, and took 2 from other atoms. Its own record lists a doubt.", "r²SCAN+rVV10": 4.43, "RPBE": 2.96, "rev-vdW-DF2": 3.62, "HSE06": 4.07}], "agreement": {"margin": 0.03, "all methods": {"on_each_member's_sign": {"agree": 2, "disagree": 0}, "on_each_pair's_order": {"agree": 1, "disagree": 0}}, "RPBE against r²SCAN+rVV10": {"on_each_member's_sign": {"agree": 2, "disagree": 0}, "on_each_pair's_order": {"agree": 1, "disagree": 0}, "mean_difference": -1.37, "mean_absolute_difference_as_percent_of_the_mean_size": 33.1, "mean_absolute_difference_in_changes_between_members_as_percent_of_their_mean_size": 34.5}, "rev-vdW-DF2 against r²SCAN+rVV10": {"on_each_member's_sign": {"agree": 2, "disagree": 0}, "on_each_pair's_order": {"agree": 1, "disagree": 0}, "mean_difference": -0.825, "mean_absolute_difference_as_percent_of_the_mean_size": 19.9, "mean_absolute_difference_in_changes_between_members_as_percent_of_their_mean_size": 5.2}, "HSE06 against r²SCAN+rVV10": {"on_each_member's_sign": {"agree": 2, "disagree": 0}, "on_each_pair's_order": {"agree": 1, "disagree": 0}, "mean_difference": -0.3, "mean_absolute_difference_as_percent_of_the_mean_size": 7.2, "mean_absolute_difference_in_changes_between_members_as_percent_of_their_mean_size": 20.7}}}]}